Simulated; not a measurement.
{"formula": "CoAuZn6", "space_group": "P4/mmm", "property": "orbital make-up of the electronic states", "method": {"name": "r²SCAN, with Löwdin's projections of the states", "program": "our DFT code", "known_error": "In our tests on 61 crystals, our DFT code and VASP agreed within 0.05 eV on a centre and 1 point on a share nine times in ten, but another choice of orbitals often changes a share by 10 to 60% of itself, and typically moves a centre by 0.1 eV, or by 0.3 for an early metal's d and 0.7 for a metal's p."}, "notes": ["Our DFT code projects the states on free atoms' orbitals, made orthogonal by Löwdin's method, and our own script averages over energy, so counts and shares are approximate.", "A shell's centre is the mean energy of the middle 80% of its filled states, over all its element's atoms, and its marks are the means around their 10% and 90% points. Its count includes its share of the bonds, so a formally empty shell has one too.", "In our tests against measurement (in arXiv:1505.05245 and arXiv:2007.11150), r²SCAN put the d states of Zn and Cd 1.6 to 3.2 eV too high.", "Energies are from the Fermi level, and states are counted down to −12 eV, or −17 for Zn 3d. A shell may have gaps between its marks, so its centre is a mean and needn't be a level. Weight in a distant band can pull a mark far out, and the centre too.", "Densities of states are of both spins, and are converged to about 5%, except beside narrow peaks and in dips. Those at the Fermi level are averaged over about 0.1 eV, so beside a steep edge they take in its tail.", "These states are calculated without spin–orbit coupling, which would split Au 5d.", "The remaining notes are on the crystal's structure and ground state.", "r²SCAN puts the magnetic metals Cr, Fe and Co too low in energy beside many of their compounds, so one that has been made can seem unstable, most of all where that element is among its competing phases.", "r²SCAN can give a metal moments that are too large, or that the real one lacks, and can choose the wrong order."], "caution": "Some of these results are doubtful; see the notes after them.", "structure": {"cell": {"a": 3.767, "c": 7.787}, "sites": [["Co", "1a", 0, 0, 0], ["Au", "1b", 0, 0, 0.5], ["Zn", "1c", 0.5, 0.5, 0], ["Zn", "1d", 0.5, 0.5, 0.5], ["Zn", "4i", 0, 0.5, 0.2368]], "relaxed_in": "r²SCAN", "starting_structure": "a calculated one from the Alexandria database"}, "values": {"filled_shells": {"Co 3d": {"electrons_per_atom": 8.0, "centre_eV": -2.34, "lower_mark_eV": -3.9, "upper_mark_eV": -0.8}, "Au 5d": {"electrons_per_atom": 9.8, "centre_eV": -5.63, "lower_mark_eV": -7.9, "upper_mark_eV": -4.3}, "Zn 3d": {"electrons_per_atom": 10.0, "centre_eV": -8.0, "lower_mark_eV": -8.6, "upper_mark_eV": -7.3}}, "states_at_the_fermi_level_per_eV_per_atom": 0.24, "mean_states_per_eV_per_atom_in_ranges_from_the_fermi_level": {"−1.5 to 0 eV": 0.38, "−0.3 to 0 eV": 0.26, "0 to 0.3 eV": 0.38, "0 to 1.5 eV": 0.35}, "shares_at_the_fermi_level_percent": {"Co 3d": 37, "Au 5d": 2, "Zn 3d": 1, "the rest": 60}, "states_at_the_fermi_level_per_eV_per_atom_of_its_element": {"Co 3d": 0.71, "Au 5d": 0.033, "Zn 3d": 0.004}}, "ground_state": {"method": "r²SCAN", "program": "our DFT code", "energy_above_hull_meV_per_atom": 65, "magnetic_order": "antiferromagnetic", "kind_of_order_is_decided_in_this_method": false}, "notes_on_the_results": {"notes": ["Within 1.5 eV of the Fermi level the density of states, per eV and atom and averaged over about 0.1 eV, is highest (0.58) at −1.40 eV. Within 1.5 eV of the Fermi level it is lowest (0.23) at −0.05 eV.", "The rest of the states lies in shells that aren't named, such as most elements' outer s, or in no orbital, as between the atoms. At the Fermi level it is so large that the named shells are a poor description. Most metals' empty p shells aren't projected on, so their neighbours' counts and shares take in part of that weight.", "The remaining notes are on the crystal's structure and ground state.", "The magnetic order is undecided, since a start with parallel spins from this structure ends lower.", "Relaxed from the crystal's structure, a start with parallel spins ends as low or lower, so the magnetic order is in doubt."]}, "run_times": {"this_property": ["Our DFT code, r²SCAN single point with density of states, 2 runs (16 atoms, 300 k-points, 1,445-point k-mesh for the density of states, spin-polarised): 49 to 55 s each on 16 vCPUs (AMD EPYC)."]}}